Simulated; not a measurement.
{"formula": "SiO2", "space_group": "C2/c", "property": "point defect", "of": {"defect": "N on O's site", "site": ["O", "8f", 0.2121, 0.4331, 0.6867]}, "method": {"name": "r²SCAN supercell at one k-point, searched from several starting structures in PBEsol, corrected for its size, and set against HSE06's band edges", "program": "VASP 6.6.1, with our DFT code for the band edges and the permittivity, and pydefect 0.10.1 for the correction", "known_error": "Twenty-four acceptors' levels were 0.26 eV from measured ones on average, and mostly too deep; formation energies were 0.5 eV off for Schottky and Frenkel pairs, nearly all in halides, and a like calculation of neutral oxygen vacancies was 0.8 eV off."}, "notes": ["Charges from +1 to −1 were calculated, in a supercell of 72 atoms whose images lie 9.7 Å apart. There, at one mean-value k-point, away from Γ, VASP relaxed twelve defect structures with PBEsol, and then, with r²SCAN, the best at each charge that the defect held. A relaxation stops, often at its first step in the second functional, once it is predicted to gain under 4 meV more in the first or 8 meV in the second, and that gain is counted. One that runs out of steps may have up to 50 meV left. The size correction (after Kumagai and Oba) uses a static permittivity of 4.2 to 4.6 by axis. Of three sites it is on the one that is lowest at a charge of −1, by 0.06 and 0.06 eV in PBEsol. Its other charges were started only there, and on another site its levels may differ.", "Each charge's spin was chosen at a k-point that splits degenerate levels, and in PBEsol unless another came close there, so a higher one may be the true one. Only the nearest neighbours are listed, so longer bonds may be left out. HSE06 often makes so wide a gap too narrow, by a few tenths of an eV or, in the widest, by over 2 eV, so levels may lie further from one edge or both than is given, and one just inside the true gap may be missed. The edges' error also passes into the formation energies of charged states, and of those with a shallow or localised carrier.", "The remaining notes are on the crystal's structure and ground state.", "The gap in r²SCAN is typically 20 to 30% too narrow, by our tests."], "caution": "Some of these results are doubtful; see the notes after them.", "structure": {"cell": {"a": 13.786, "b": 4.867, "c": 8.708, "beta": 128.84}, "sites": [["Si", "4e", 0, 0.0317, 0.25], ["Si", "8f", 0.1666, 0.2518, 0.1533], ["O", "8f", 0.0638, 0.2249, 0.1853], ["O", "8f", 0.1059, 0.1607, 0.9315], ["O", "8f", 0.2121, 0.4331, 0.6867]], "relaxed_in": "r²SCAN", "starting_structure": "a measured one from the Crystallography Open Database"}, "values": {"host_band_gap_eV": 7.77, "stable_charges": [1, 0, -1], "transition_levels": [{"charges": "+1/0", "above_valence_band_eV": 1.35, "below_conduction_band_eV": 6.42}, {"charges": "0/-1", "above_valence_band_eV": 3.72, "below_conduction_band_eV": 4.05}], "formation_energy_with_fermi_level_at_valence_band_top_eV": {"+1": 1.21, "0": 2.56, "-1": 6.29}, "formation_energy_with_fermi_level_in_mid_gap_eV": 2.4, "growth_for_these_energies": {"favours_the_defect": "most", "chemical_potentials_from_elements_at_0_K_eV": {"N": -1.03, "O": -3.67}, "in_equilibrium_with": ["N₂ gas at 1000 K and 1 bar", "solid Si₂ON₂ from the Materials Project"]}, "unpaired_electrons": {"+1": 2, "0": 1, "-1": 0}, "capture_of_a_carrier": {"charge_before": 0, "captures": "electron", "zero_phonon_line_eV": 4.05, "relaxation_energy_eV": 1.25, "mean_phonon_energy_meV": 102, "huang_rhys_factor": 12.3, "classical_barrier_to_nonradiative_capture_eV": 1.56, "emission_peak_if_radiative_eV": 2.8, "emission_width_at_300_K_eV": 0.86}}, "ground_state": {"method": "r²SCAN", "program": "our DFT code", "energy_above_hull_meV_per_atom": 0, "magnetic_order": "none"}, "notes_on_the_results": {"notes": ["Aligned by the mean electrostatic potential, HSE06's valence-band top lies 0.88 eV below r²SCAN's, and its conduction-band bottom 0.30 eV above r²SCAN's, whose gap is 6.60 eV with the supercell's settings. Unless it is said below, a deep level stays put while those edges move, so its depth changes by that edge's shift.", "At a charge of −1, it has 2 Si at 1.62 Å, where O had 2 Si at 1.62 Å. At a charge of 0, with one unpaired electron and 81% of the atoms' spin on one N, it has 2 Si at 1.70 Å, where O had 2 Si at 1.62 Å. At a charge of +1, with two unpaired electrons and 76% of the atoms' spin on one N, it has 2 Si at 1.78 Å, where O had 2 Si at 1.62 Å.", "At a charge of 0 the defect can capture an electron from the conduction-band bottom, which frees 4.05 eV. The atoms then move, by 1.6 amu^½ Å in mass-weighted distance, and give 1.25 eV to phonons, so the emission peaks at 2.80 eV. Of that relaxation, 0.41 eV is the correction for the cell's size, mostly for the ions' polarisation beyond it. The motion and its forces are only those within the cell. By the forces that set off that motion, the phonons' mean energy is 102 meV, and so the Huang–Rhys factor is 12. That makes the band 0.84 eV wide at half its height in the cold, and 0.86 eV at 300 K. The two states' parabolas cross 1.6 eV up, which is the classical barrier to capture without light. Any error in HSE06's gap passes into these energies. Stiff modes rule the phonons' mean energy, so the Huang–Rhys factor is a lower bound. The electron is taken from its band's edge, though by this method it first traps itself in this crystal, by perhaps 0.16 eV, which would lower the zero-phonon line by as much. In our tests in GaN, this method's emission peaks were 0.15 to 0.9 eV too low.", "N₂ and O₂ are taken as no richer than at 1000 K and 1 bar, and all else is at 0 K. With the Fermi level less than 1.49 eV below the conduction-band bottom its energy is below zero, so it would form until it had pushed the Fermi level back.", "Another form of this crystal is 2 meV per atom lower, so this one may be unstable to a distortion that this supercell can't hold."]}, "run_times": {"this_property": ["Our DFT code, r²SCAN single point (18 atoms, 45 k-points): 8 s on 4 vCPUs (AMD EPYC).", "Our DFT code, HSE06 single point with band energies (18 atoms, 30 k-points, bands at 1 k-point): 49 s on 16 vCPUs (AMD EPYC).", "Our DFT code, r²SCAN single point with band energies (18 atoms, 108 k-points, bands at 4 k-points): 11 s on 4 vCPUs (AMD EPYC).", "Our DFT code, r²SCAN DFPT Γ-point phonons, permittivity and Born charges with their ground state (18 atoms, 45 k-points, further k-points of its own for the field's response): 22 s on 16 vCPUs (AMD EPYC).", "pydefect, finite-size charge corrections, 13 runs: 2 to 4 s each on 4 vCPUs (Intel Xeon), summing to 28 s.", "Its runs, timed or not, include those on the perfect crystal, and any on an element, but not those behind its hull of competing phases."]}}